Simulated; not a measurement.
{"formula": "Rb6Br2Cl3F", "space_group": "C2/m", "property": "band gap", "method": {"name": "HSE06, without phonons or spin–orbit coupling, but for the values that name the coupling", "program": "dft"}, "notes": ["The change that spin–orbit coupling makes to the gap is from HSE06 made self-consistent with it."], "values": {"band_gap_eV": 5.76, "gap_type": "direct", "valence_top_at": "Γ", "conduction_bottom_at": "Γ", "least_direct_gap_eV": 5.76, "band_gap_with_spin_orbit_eV": 5.64, "least_direct_gap_with_spin_orbit_eV": 5.64}, "structure": {"cell": {"a": 20.017, "b": 4.598, "c": 9.263, "beta": 103.3}, "sites": [["Rb", "4i", 0.1532, 0, 0.5687], ["Rb", "4i", 0.1641, 0, 0.0943], ["Rb", "4i", 0.4953, 0, 0.7212], ["Br", "4i", 0.3358, 0, 0.1683], ["Cl", "2a", 0, 0, 0], ["Cl", "4i", 0.3291, 0, 0.6593], ["F", "2c", 0, 0, 0.5]], "relaxed_in": "r²SCAN+rVV10", "starting_structure": "a calculated one from the Alexandria database"}, "ground_state": {"method": "r²SCAN+rVV10", "program": "dft", "energy_above_hull_meV_per_atom": 48, "band_gap_eV": 5.01, "magnetic_order": "none"}, "notes_on_the_results": {"on_the_method": {"known_error": "In our tests on ten ionic halides to which it gave 4 to 6 eV, HSE06 was 1.1 to 2.6 eV narrower than the measured band gap."}}, "run_times": {"this_property": ["HSE06 single point with band energies (12 atoms, 15 k-points, bands at 5 k-points): 11 s on 16 vCPUs (Intel Xeon).", "r²SCAN+SOC single point with band energies (12 atoms, 25 k-points, with a search for the band edges over many further k-points): 23 s on 16 vCPUs (Intel Xeon).", "HSE06+SOC single point (12 atoms, 15 k-points): 50 s on 16 vCPUs (Intel Xeon).", "r²SCAN single point, 2 runs (12 atoms): 6 s (25 k-points) and 14 s (96 k-points) on 4 vCPUs (AMD EPYC).", "r²SCAN single point with band energies (12 atoms, 25 k-points, bands at 62 k-points): 11 s on 16 vCPUs (Intel Xeon).", "r²SCAN single point with band energies (12 atoms, 25 k-points, bands at 5 k-points): 13 s on 4 vCPUs (Intel Xeon).", "Together these used 28 vCPU-minutes."]}}